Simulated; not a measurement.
{"formula": "SrMg2FeH8", "space_group": "P-3m1", "property": "relaxed structure and formation energy", "method": {"name": "r²SCAN", "program": "dft", "known_error": "On compounds other than oxides and halides in our tests, it missed measured formation enthalpies by 0.06 eV per atom and volumes by 1.6% on average. Its competing phases and elements may have used any of our builds. Put on one zero, their energies agreed within 0.13 meV per atom in nine of ten, but about one magnetic run in fifty ended in another state."}, "notes": ["A learned potential took the relaxation's first steps, and DFT finished it. No distortion of lower symmetry was looked for, except any that an order of spins or orbitals brings, so the crystal may be unstable against one.", "The hull is built from a list of measured and predicted phases of these elements, in the same method. Most of those were relaxed by a learned potential and then loosely by DFT, which in a few left the potential's cell as it was.", "In our tests the cohesive energies of 22 transition metals missed by 0.4 eV per atom on average, and a compound carries its elements' errors in proportion.", "The formation energy leaves out zero-point energy, which matters with so much hydrogen.", "A label such as H1 counts that element's sites, in the structure's order.", "Our list of phases has no other structure of this formula, so none was compared.", "The gap in r²SCAN is typically 20 to 30% too narrow, by our tests."], "structure": {"cell": {"a": 4.468, "c": 6.539}, "sites": [["Sr", "1a", 0, 0, 0], ["Mg", "2d", "1/3", "2/3", 0.3791], ["Fe", "1b", 0, 0, 0.5], ["H", "2d", "1/3", "2/3", 0.0882], ["H", "6i", 0.1611, 0.8389, 0.643]], "relaxed_in": "r²SCAN", "before_relaxation": {"source": "a calculated one from the Materials Project", "space_group": "P-3m1", "cell": {"a": 4.469, "c": 6.518}, "sites": [["Sr", "1a", 0, 0, 0], ["Mg", "2d", "1/3", "2/3", 0.3771], ["Fe", "1b", 0, 0, 0.5], ["H", "2d", "1/3", "2/3", 0.0857], ["H", "6i", 0.1609, 0.8391, 0.6435]]}}, "values": {"formation_energy_eV_per_atom": -0.435, "energy_above_hull_meV_per_atom": 0, "cohesive_energy_eV_per_atom": 2.82, "band_gap_eV": 2.25, "gap_is_direct": false, "least_direct_gap_eV": 2.37, "density_g_per_cm3": 2.94, "volume_Å3_per_atom": 9.42, "magnetic_order": "none", "dimensions_of_bonding": 3, "is_polar": false, "nearest_neighbours_Å": {"Fe–H": 1.56, "Mg–H": 1.9, "Sr–H": 2.64}, "neighbours": {"Sr": "12 H (6 at 2.64 and 6 at 2.65 Å) [distorted SrH₁₂ icosahedron]", "Mg": "10 H (1 at 1.90, 3 at 2.18 and 6 at 2.24 Å)", "Fe": "6 H at 1.56 Å [FeH₆ octahedron]", "H1": "1 Mg at 1.90 Å and 3 Sr at 2.64 Å", "H2": "1 Fe at 1.56 Å, 3 Mg (1 at 2.18 and 2 at 2.24 Å) and 1 Sr at 2.65 Å"}, "shortest_distances_of_other_pairs_Å": {"Mg–Fe": 2.7, "Mg–Mg": 3.03, "Sr–Fe": 3.27, "Sr–Mg": 3.58}, "lowest_mixture_of_other_formulas": [{"formula": "Mg2FeH6", "space_group": "Fm-3m", "share_of_atoms": 0.562, "formation_energy_eV_per_atom": -0.32, "structure_is_from": "the Materials Project"}, {"formula": "SrMgH4", "space_group": "Cmc2_1", "share_of_atoms": 0.25, "formation_energy_eV_per_atom": -0.487, "structure_is_from": "the Materials Project"}, {"formula": "Sr2FeH6", "space_group": "Fm-3m", "share_of_atoms": 0.188, "formation_energy_eV_per_atom": -0.58, "structure_is_from": "the Materials Project"}], "energy_above_that_mixture_meV_per_atom": -25}, "notes_on_the_results": {"notes": ["Through its 12 H, Sr shares faces with 6 Mg and 2 Fe, edges with 6 Sr, and corners with 6 Mg. Through its 10 H, Mg shares faces with 3 Sr, 3 Mg and 3 Fe, and corners with 3 Sr and 6 Mg. Through its 6 H, Fe shares faces with 2 Sr and 6 Mg.", "The formation energy is relative to fcc Sr (ferromagnetic in r²SCAN, unlike the real metal; the moments lower that metal by about 8 meV per Sr atom), hcp Mg, ferromagnetic bcc Fe and H₂ molecules.", "The relaxed crystal is itself among the listed phases, one from the Materials Project, and the Materials Project or the COD lists a sample in its space group.", "No moments survive from a start with parallel spins.", "The band gap is indirect, from L to M. The least direct gap lies at M."]}, "run_times": {"relaxation_and_ground_state": ["r²SCAN single point, 2 runs (12 atoms): 7 s (100 k-points, spin-polarised) and 9 s (450 k-points) on 4 vCPUs (AMD EPYC).", "r²SCAN relaxation (12 atoms, 100 k-points, 6 steps): 10 s on 4 vCPUs (AMD EPYC).", "r²SCAN single point with band energies, 3 runs (12 atoms, 100 k-points): from 4 s (bands at 11 k-points) to 9 s (bands at 76 k-points) on 4 vCPUs (AMD EPYC), summing to 18 s.", "Together these used 2.9 vCPU-minutes."]}}